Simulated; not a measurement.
{"formula": "Tl3Cu2Br2Cl5", "space_group": "I4/mmm", "property": "band gap", "method": {"name": "HSE06, without phonons or spin–orbit coupling", "program": "dft", "known_error": "In our tests on 44 magnetic insulators of 3d metals, HSE06 missed the measured gap, mostly an edge of absorption, by 0.7 eV on average, and was usually too wide."}, "notes": ["Whether the gap is direct is judged in the zone of the magnetic cell, which is twice as large as the crystal's primitive cell and folds its bands.", "Spin–orbit coupling, which is left out, may narrow or close this gap.", "In our tests on 202 insulators with thallium, it took 0.15 eV off the gap in the median, and up to 1.0.", "HSE06 with spin–orbit coupling isn't set up here for magnets.", "The remaining notes are on the crystal's structure and ground state.", "r²SCAN binds monovalent Cu in halides too weakly against divalent Cu and the metal, by 0.3 to 0.5 eV for each Cu atom in our tests against measurement. So it makes the real CuCl, CuBr and CuI unstable, and halides with less Cu too stable.", "Without a U, r²SCAN+rVV10 can turn an insulating oxide or halide with moments into a metal.", "r²SCAN+rVV10 can give a metal moments that are too large, or that the real one lacks, and can choose the wrong order."], "values": {"band_gap_eV": 0.22, "gap_type": "indirect", "least_direct_gap_eV": 1.02, "band_gap_with_spin_orbit_eV": null, "sizes_of_the_largest_moments_within_atomic_spheres_μB": {"Cu": 0.64, "Br": 0.11}}, "structure": {"cell": {"a": 4.838, "c": 25.342}, "sites": [["Tl", "2a", 0, 0, 0], ["Tl", "4e", 0, 0, 0.1778], ["Cu", "4e", 0, 0, 0.406], ["Br", "4e", 0, 0, 0.307], ["Cl", "2b", 0, 0, 0.5], ["Cl", "8g", 0, 0.5, 0.0922]], "relaxed_in": "r²SCAN+rVV10", "starting_structure": "a calculated one from the Alexandria database"}, "ground_state": {"method": "r²SCAN+rVV10", "program": "dft", "energy_above_hull_meV_per_atom": 6, "band_gap_eV": 0.0, "band_gap_with_spin_orbit_eV": 0.0, "magnetic_order": "antiferromagnetic"}, "run_times": {"this_property": ["HSE06 single point with band energies, 3 runs (24 atoms, 36 k-points, spin-polarised): from 97 s to 2.7 min (both of those: bands at 4 k-points) on 32 vCPUs, summing to 6.1 min.", "PBEsol+U single point (24 atoms, 9 k-points, spin-polarised): 24 s on 4 vCPUs (Intel Xeon).", "PBEsol+U single point (24 atoms, 9 k-points, spin-polarised): 62 s on 16 vCPUs (Intel Xeon).", "PBEsol+U search for the lowest filling of the orbitals (24 atoms, 9 k-points, spin-polarised, light settings): 19 min on 4 vCPUs (Intel Xeon).", "PBEsol+U single point (24 atoms, 9 k-points, spin-polarised): 16 s on 4 vCPUs (Intel Xeon).", "Together these used 4.8 vCPU-hours."]}}